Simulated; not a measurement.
{"formula": "GdSeCl", "space_group": "Pmmn", "property": "refractive index and optical absorption", "method": {"name": "r²SCAN+rVV10 by independent particles, moved to HSE06's gap, without excitons, local fields, phonons or spin–orbit coupling", "program": "dft", "known_error": "We have no test on magnets, and in our tests on 54 other crystals with direct gaps over 1.2 eV, it missed the refractive index measured below the gap by 3% on average."}, "notes": ["In a magnet one shift for all transitions is crude, and those within an ion's own shell, which colour many such crystals, are missing. Local fields would lower the index and the absorption most for light polarised perpendicular to its layers. In our tests on four layered semiconductors, that index less the one within the layers was 0.2 to 0.6 too high, so a large birefringence may be half the real one, and a small one many times too small or of the wrong sign. r²SCAN+rVV10 misplaces the f levels of Gd, so the transitions from or to them are unreliable.", "The onsets share the error of HSE06's gap. In our tests on 150 semiconductors to which it gave 1 to 4 eV, HSE06 missed the measured gap by 0.3 eV on average, and was up to about 1 eV too narrow in ionic ones.", "The remaining notes are on the crystal's structure and ground state.", "The gap in r²SCAN+rVV10 is typically 20 to 30% too narrow, by our tests.", "r²SCAN+rVV10 can choose the wrong magnetic order, or give one to a crystal that really has none."], "caution": "The crystal's structure or ground state is in some doubt; see the notes after the results.", "values": {"refractive_index_at_long_wavelengths": 2.2, "electronic_permittivity": 4.85, "refractive_index_at_589_nm": 2.32, "refractive_index_at_589_nm_by_polarisation": {"along a": 2.29, "along b": 2.5, "along c": 2.17}, "birefringence_at_long_wavelengths": 0.248, "birefringence_at_589_nm": 0.328, "abbe_number": 13, "onset_of_direct_absorption_at_1_per_μm_eV": 3.38, "onset_above_band_gap_eV": 0.07, "onset_of_direct_absorption_at_10_per_μm_eV": 3.65, "direct_absorption_at_589_nm_per_μm": 0, "efficiency_of_an_ideal_solar_cell_0.5_μm_thick_by_direct_absorption_percent": 1.8}, "structure": {"origin_choice": 2, "cell": {"a": 4.112, "b": 5.642, "c": 7.548}, "sites": [["Gd", "2a", 0.25, 0.25, 0.1623], ["Se", "2b", 0.25, 0.75, 0.1079], ["Cl", "2b", 0.25, 0.75, 0.607]], "relaxed_in": "r²SCAN+rVV10", "starting_structure": "a calculated one, made by putting other elements into a structure from the Materials Project or the Crystallography Open Database and relaxing it with the learned potential PET-OMat"}, "ground_state": {"method": "r²SCAN+rVV10", "program": "dft", "energy_above_hull_meV_per_atom": 40, "magnetic_order": "antiferromagnetic"}, "notes_on_the_results": {"notes": ["Every transition is moved up by 0.61 eV, which makes the least direct gap 3.35 eV, as in HSE06. The band gap in HSE06 is 3.32 eV, and without phonons nothing is absorbed between the two.", "The transition across r²SCAN+rVV10's least direct gap is forbidden or nearly so: its Kane energy 2|p|²/m is under 0.01 eV. The first transition at that point whose mean Kane energy is 1 eV or more lies 0.72 eV higher.", "The polarisations' onsets lie close together: their spread, from where one reaches 1 per μm to where all do, is 0.01 eV.", "Up to 10 eV, the mean ε₂, smoothed by 0.1 eV, has peaks of 6.3 at 4.6 eV, 5.6 at 6.5 eV and 6.1 at 7.8 eV.", "The remaining notes are on the crystal's structure and ground state.", "Another structure of this formula, one built by analogy with a form of LaSeCl, in space group Pnma, lies 19 meV per atom below the crystal."]}, "run_times": {"this_property": ["HSE06 single point with band energies (12 atoms, 3×3×3 k-mesh, bands at 9 k-points, spin-polarised): 39 s on 16 vCPUs (Intel Xeon).", "r²SCAN+rVV10 single point with independent-particle optics (12 atoms, 128 k-points, 64-point k-mesh for the optics, 192 bands, k·p interpolation between the k-points, spin-polarised): 91 s on 16 vCPUs (Intel Xeon).", "r²SCAN+rVV10 single point with independent-particle optics (12 atoms, 128 k-points, 1 k-point for the optics, 75 empty bands, spin-polarised): 60 s on 16 vCPUs (Intel Xeon).", "Together these used 51 vCPU-minutes."]}}